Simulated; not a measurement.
{"material": "amorphous As₁₇Ge₁₆Se₆₇", "nominal_atomic_percent": {"As": 17.0, "Ge": 16.0, "Se": 67.0}, "how_its_cells_were_made": "A learned potential (a NEP) cooled 6 melts of about 100 atoms (starting temperature 1200 K) at 0.7 K/ps, under 0.3 GPa, and another, PET-MAD, annealed them. VASP, in r²SCAN+rVV10 without spin, then relaxed each glass's atoms and volume at 0 K. The melts were cooled under a load, which was chosen to bring six trial glasses near their measured densities. So fast a quench leaves more disorder than a real glass has, and the composition may really crystallise or unmix.", "cell": "Number 5 of 6. One cell's values scatter about the glass's.", "atoms_in_the_cell": {"As": 16, "Ge": 16, "Se": 65}, "structure": {"method": "A learned potential's quench, last relaxed in r²SCAN+rVV10 by our DFT code.", "cubic_cell_side_angstrom": 14.376, "positions_angstrom": {"As": [[11.9, 10.28, 1.16], [1.78, 11.26, 8.93], [4.2, 5.59, 3.77], [7.78, 10.9, 4.5], [5.66, 6.41, 11.95], [3.87, 13.17, 12.9], [1.76, 5.38, 13.4], [0.65, 1.57, 6.12], [2.44, 10.88, 2.13], [13.31, 5.08, 11.97], [3.25, 0.06, 3.97], [7.43, 4.34, 2.9], [6.77, 0.76, 13.21], [5.43, 8.79, 7.67], [11.75, 8.62, 4.8], [2.96, 3.5, 7.88]], "Ge": [[14.15, 12.19, 0.22], [7.35, 8.74, 10.76], [6.04, 4.19, 6.38], [2.61, 7.47, 1.28], [5.77, 11.57, 0.59], [10.03, 2.3, 8.42], [13.41, 5.98, 3.97], [8.83, 11.53, 1.39], [10.98, 7.94, 10.91], [1.46, 6.09, 9.88], [8.58, 10.8, 7.63], [7.55, 3.88, 13.6], [0.73, 13.11, 11.32], [11.79, 9.38, 8.44], [3.92, 12.36, 6.4], [10.48, 2.64, 11.75]], "Se": [[10.33, 7.49, 8.64], [4.55, 11.63, 2.8], [1.89, 12.83, 5.2], [13.94, 3.76, 6.41], [2.43, 0.35, 11.67], [6.46, 2.78, 11.84], [5.16, 14.14, 5.46], [8.54, 9.07, 6.03], [14.33, 12.94, 9.1], [0.47, 6.54, 0.73], [13.83, 9.9, 14.11], [9.85, 0.36, 11.32], [6.64, 10.46, 9.17], [7.37, 13.33, 1.42], [12.82, 2.73, 12.16], [1.84, 7.7, 8.16], [7.38, 9.72, 1.18], [2.98, 7.69, 3.61], [6.98, 6.6, 9.85], [11.4, 6.24, 5.21], [12.93, 9.22, 10.51], [5.56, 8.82, 12.28], [3.87, 5.76, 0.26], [13.28, 13.48, 12.8], [13.64, 8.28, 3.32], [12.99, 4.41, 2.2], [12.03, 14.15, 6.96], [11.04, 3.38, 2.98], [8.21, 5.06, 6.77], [10.51, 11.65, 14.1], [2.34, 2.27, 4.6], [1.85, 10.98, 11.33], [11.2, 6.18, 12.47], [4.63, 10.13, 5.84], [5.24, 2.69, 8.01], [3.63, 8.71, 9.34], [9.88, 4.08, 9.97], [10.62, 0.35, 5.2], [13.25, 9.36, 6.6], [7.62, 11.96, 11.77], [6.07, 2.95, 4.35], [9.33, 3.02, 6.26], [8.7, 0.52, 9.26], [11.64, 1.13, 3.21], [3.1, 4.42, 10.12], [13.6, 5.29, 9.59], [3.74, 12.68, 8.73], [12.34, 1.67, 8.34], [3.09, 9.51, 0.21], [4.64, 0.55, 14.36], [4.5, 5.98, 6.15], [7.56, 6.21, 13.44], [13.0, 12.16, 2.29], [1.81, 1.45, 8.26], [7.83, 12.58, 6.32], [9.29, 9.25, 12.0], [6.29, 6.46, 2.94], [9.92, 11.48, 3.54], [9.78, 3.17, 13.95], [6.3, 3.15, 1.11], [10.5, 11.36, 8.8], [1.68, 7.29, 11.92], [1.96, 12.88, 0.81], [6.01, 13.62, 11.41], [0.87, 5.44, 5.36]]}}, "density": {"method": "The volume that VASP's r²SCAN+rVV10 gave after the learned potential's quench.", "known_error": "It was about 4% under the measured density in 32 chalcogenide glasses and films.", "g_per_cm3": 4.19}, "thermal_conductivity": {"method": "Calculated by the harmonic theory of Allen and Feldman, in r²SCAN+rVV10 without spin, by our plane-wave PAW DFT code. That relaxed the cell's atoms again at its volume, to 0.003 eV/Å, and found its force constants by perturbation theory, at 300 eV and Γ. They were interpolated to 4×4×4 wavevectors, with the long-ranged forces of the Born charges. A mode's diffusivity sums its couplings to the others by the heat flux, and we gave that sum's delta function a Gaussian's standard deviation of 0.4 meV, which is four spacings of the lower half of the modes. The modes have Bose–Einstein statistics, and the structure is frozen at every temperature. Anharmonicity, the long free paths of sound waves, any electrons' heat and a film's interfaces are left out.", "known_error": "It usually reads low, and it failed its check on changes. For about 35 chalcogenide glasses and films at room temperature, it gave a median of about 0.75 of the measured value, and 0.6 to 1.15 for eight in ten. Most bulk selenides read about 0.7, as did Ge₂Sb₂Te₅, the best-measured film, while one laboratory's films and two Te-rich glasses mostly read high. It followed the changes among bulk Ge–Ga–Se glasses, but among like tellurides it did worse than assuming none. Other temperatures are unchecked, and many such glasses soften or crystallise below 600 K.", "at_300_k_w_per_m_k": 0.14, "along_x_y_and_z_at_300_k_w_per_m_k": [0.146, 0.124, 0.148], "by_temperature_w_per_m_k": {"100 K": 0.124, "150 K": 0.133, "200 K": 0.137, "250 K": 0.138, "300 K": 0.14, "400 K": 0.141, "500 K": 0.141, "600 K": 0.142}}, "dielectric_response": {"method": "Perturbation theory in r²SCAN+rVV10 by our DFT code, on one shifted k-point, with the ions' part from the harmonic modes at Γ. One soft mode can dominate that part in a cell.", "known_error": "These weren't checked against measurements, and defect levels in a quenched cell's gap can inflate them. In 99 chalcogenide cells the electronic constant was a median 6% above that of a method in VASP, and the static one 9%.", "electronic_dielectric_constant": 6.78, "static_dielectric_constant": 9.78, "mean_born_charges_e": {"As": 1.93, "Ge": 2.38, "Se": -1.06}}, "run_times": ["r²SCAN+rVV10 relaxation, perturbation theory with a field and Allen–Feldman sums in our DFT code (97 atoms): 1,163 s on 16 vCPUs (AMD EPYC)."]}